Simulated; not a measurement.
{"formula": "C14H18N4O2", "space_group": "P-1", "property": "electric field gradients and quadrupole couplings", "method": {"name": "r²SCAN+rVV10", "program": "dft", "known_error": "In our tests on 74 crystals, 83 quadrupole couplings of various elements lay typically 10% from the measured ones, and within 25% four times in five, though small ones can be far off."}, "notes": ["The gradients are for atoms at rest. Vzz is the tensor's principal value of largest size. A coupling is the size of eQVzz/h, for the isotope's tabulated quadrupole moment Q (Stone, IAEA, INDC(NDS)-0833, 2021). A site's number counts its element's sites in the structure's order.", "Our tests had no ²H, and no ¹⁴N in a molecule. Where water or a CH₃, NH₃ or NH₄ group turns, a measured coupling is an average, and can be far smaller.", "The remaining notes are on the crystal's structure and ground state.", "In a crystal of molecules, the gap in r²SCAN+rVV10 was typically 35 to 45% narrower than by G₀W₀ in our tests."], "caution": "Some of these results are doubtful; see the notes after them.", "values": {"sites": {"C1": {"Vzz_1e21_V_per_m2": 3.24, "asymmetry": 0.28}, "C2": {"Vzz_1e21_V_per_m2": 2.25, "asymmetry": 0.62}, "C3": {"Vzz_1e21_V_per_m2": 2.52, "asymmetry": 0.53}, "C4": {"Vzz_1e21_V_per_m2": 3.12, "asymmetry": 0.14}, "C5": {"Vzz_1e21_V_per_m2": -2.03, "asymmetry": 0.17}, "C6": {"Vzz_1e21_V_per_m2": 3.34, "asymmetry": 0.35}, "C7": {"Vzz_1e21_V_per_m2": 2.92, "asymmetry": 0.1}, "C8": {"Vzz_1e21_V_per_m2": 3.23, "asymmetry": 0.06}, "C9": {"Vzz_1e21_V_per_m2": -2.34, "asymmetry": 0.63}, "C10": {"Vzz_1e21_V_per_m2": 3.1, "asymmetry": 0.12}, "C11": {"Vzz_1e21_V_per_m2": -1.84, "asymmetry": 0.18}, "C12": {"Vzz_1e21_V_per_m2": -2.32, "asymmetry": 0.63}, "C13": {"Vzz_1e21_V_per_m2": -2.22, "asymmetry": 0.15}, "C14": {"Vzz_1e21_V_per_m2": -1.93, "asymmetry": 0.21}, "H1": {"Vzz_1e21_V_per_m2": 2.85, "asymmetry": 0.11, "isotope": "2H", "quadrupole_coupling_size_MHz": 0.197, "highest_NQR_line_MHz": 0.153}, "H2": {"Vzz_1e21_V_per_m2": 2.65, "asymmetry": 0.09, "isotope": "2H", "quadrupole_coupling_size_MHz": 0.183, "highest_NQR_line_MHz": 0.142}, "H3": {"Vzz_1e21_V_per_m2": 3.34, "asymmetry": 0.12, "isotope": "2H", "quadrupole_coupling_size_MHz": 0.231, "highest_NQR_line_MHz": 0.18}, "H4": {"Vzz_1e21_V_per_m2": 2.81, "asymmetry": 0.07, "isotope": "2H", "quadrupole_coupling_size_MHz": 0.194, "highest_NQR_line_MHz": 0.149}, "H5": {"Vzz_1e21_V_per_m2": 2.62, "asymmetry": 0.07, "isotope": "2H", "quadrupole_coupling_size_MHz": 0.181, "highest_NQR_line_MHz": 0.139}, "H6": {"Vzz_1e21_V_per_m2": 2.65, "asymmetry": 0.08, "isotope": "2H", "quadrupole_coupling_size_MHz": 0.183, "highest_NQR_line_MHz": 0.141}, "H7": {"Vzz_1e21_V_per_m2": 2.63, "asymmetry": 0.06, "isotope": "2H", "quadrupole_coupling_size_MHz": 0.182, "highest_NQR_line_MHz": 0.139}, "H8": {"Vzz_1e21_V_per_m2": 3.11, "asymmetry": 0.12, "isotope": "2H", "quadrupole_coupling_size_MHz": 0.215, "highest_NQR_line_MHz": 0.168}, "H9": {"Vzz_1e21_V_per_m2": 3.3, "asymmetry": 0.14, "isotope": "2H", "quadrupole_coupling_size_MHz": 0.228, "highest_NQR_line_MHz": 0.179}, "H10": {"Vzz_1e21_V_per_m2": 2.86, "asymmetry": 0.07, "isotope": "2H", "quadrupole_coupling_size_MHz": 0.198, "highest_NQR_line_MHz": 0.152}, "H11": {"Vzz_1e21_V_per_m2": 2.85, "asymmetry": 0.15, "isotope": "2H", "quadrupole_coupling_size_MHz": 0.197, "highest_NQR_line_MHz": 0.155}, "H12": {"Vzz_1e21_V_per_m2": 2.85, "asymmetry": 0.05, "isotope": "2H", "quadrupole_coupling_size_MHz": 0.197, "highest_NQR_line_MHz": 0.15}, "H13": {"Vzz_1e21_V_per_m2": 2.89, "asymmetry": 0.11, "isotope": "2H", "quadrupole_coupling_size_MHz": 0.2, "highest_NQR_line_MHz": 0.155}, "H14": {"Vzz_1e21_V_per_m2": 2.92, "asymmetry": 0.1, "isotope": "2H", "quadrupole_coupling_size_MHz": 0.202, "highest_NQR_line_MHz": 0.156}, "H15": {"Vzz_1e21_V_per_m2": 2.76, "asymmetry": 0.11, "isotope": "2H", "quadrupole_coupling_size_MHz": 0.191, "highest_NQR_line_MHz": 0.148}, "H16": {"Vzz_1e21_V_per_m2": 2.86, "asymmetry": 0.05, "isotope": "2H", "quadrupole_coupling_size_MHz": 0.198, "highest_NQR_line_MHz": 0.151}, "H17": {"Vzz_1e21_V_per_m2": 2.98, "asymmetry": 0.09, "isotope": "2H", "quadrupole_coupling_size_MHz": 0.206, "highest_NQR_line_MHz": 0.159}, "H18": {"Vzz_1e21_V_per_m2": 2.93, "asymmetry": 0.08, "isotope": "2H", "quadrupole_coupling_size_MHz": 0.203, "highest_NQR_line_MHz": 0.156}, "O1": {"Vzz_1e21_V_per_m2": -12.3, "asymmetry": 0.88, "isotope": "17O", "quadrupole_coupling_size_MHz": 7.6, "highest_NQR_line_MHz": 2.05}, "O2": {"Vzz_1e21_V_per_m2": -12.5, "asymmetry": 0.8, "isotope": "17O", "quadrupole_coupling_size_MHz": 7.73, "highest_NQR_line_MHz": 2.11}, "N1": {"Vzz_1e21_V_per_m2": -5.11, "asymmetry": 0.23, "Vzz_axis": "at 88° to its shortest bond (to C)", "isotope": "14N", "quadrupole_coupling_size_MHz": 2.53, "highest_NQR_line_MHz": 2.04}, "N2": {"Vzz_1e21_V_per_m2": -7.09, "asymmetry": 0.16, "Vzz_axis": "at 51° to its shortest bond (to C)", "isotope": "14N", "quadrupole_coupling_size_MHz": 3.5, "highest_NQR_line_MHz": 2.76}, "N3": {"Vzz_1e21_V_per_m2": -5.1, "asymmetry": 0.24, "Vzz_axis": "at 89° to its shortest bond (to C)", "isotope": "14N", "quadrupole_coupling_size_MHz": 2.52, "highest_NQR_line_MHz": 2.05}, "N4": {"Vzz_1e21_V_per_m2": -6.82, "asymmetry": 0.18, "Vzz_axis": "at 51° to its shortest bond (to C)", "isotope": "14N", "quadrupole_coupling_size_MHz": 3.37, "highest_NQR_line_MHz": 2.68}}}, "structure": {"cell": {"a": 7.964, "b": 8.558, "c": 10.671, "alpha": 80.77, "beta": 69.97, "gamma": 84.65}, "sites": [["C", "2i", 0.0015, 0.2156, 0.1429], ["C", "2i", 0.0213, 0.9552, 0.2878], ["C", "2i", 0.0873, 0.0528, 0.1638], ["C", "2i", 0.1027, 0.8059, 0.3061], ["C", "2i", 0.105, 0.3398, 0.9032], ["C", "2i", 0.1355, 0.9918, 0.5982], ["C", "2i", 0.2301, 0.9966, 0.061], ["C", "2i", 0.2479, 0.7521, 0.2039], ["C", "2i", 0.2505, 0.4059, 0.0272], ["C", "2i", 0.3102, 0.8472, 0.0804], ["C", "2i", 0.3203, 0.4777, 0.8969], ["C", "2i", 0.3706, 0.0562, 0.6904], ["C", "2i", 0.398, 0.8211, 0.625], ["C", "2i", 0.4851, 0.0276, 0.2873], ["H", "2i", 0.0064, 0.2847, 0.8779], ["H", "2i", 0.0308, 0.7258, 0.7676], ["H", "2i", 0.0362, 0.574, 0.6091], ["H", "2i", 0.0514, 0.7307, 0.4018], ["H", "2i", 0.1096, 0.8828, 0.5678], ["H", "2i", 0.1246, 0.793, 0.8748], ["H", "2i", 0.1628, 0.0837, 0.5109], ["H", "2i", 0.1955, 0.5058, 0.6604], ["H", "2i", 0.1991, 0.4456, 0.4433], ["H", "2i", 0.2817, 0.0706, 0.9648], ["H", "2i", 0.2911, 0.3123, 0.3526], ["H", "2i", 0.3086, 0.636, 0.2221], ["H", "2i", 0.2793, 0.4111, 0.1181], ["H", "2i", 0.3166, 0.1744, 0.7064], ["H", "2i", 0.3668, 0.7237, 0.5847], ["H", "2i", 0.4225, 0.8068, -0.0008], ["H", "2i", 0.392, 0.9914, 0.2456], ["H", "2i", 0.4275, 0.5591, 0.8539], ["O", "2i", 0.1663, 0.5535, 0.5793], ["O", "2i", 0.1914, 0.3938, 0.3697], ["N", "2i", 0.1125, 0.319, 0.0294], ["N", "2i", 0.2286, 0.4351, 0.8201], ["N", "2i", 0.2972, 0.9579, 0.6347], ["N", "2i", 0.4694, 0.1743, 0.3281]], "relaxed_in": "r²SCAN+rVV10", "starting_structure": "a measured one from the Crystallography Open Database"}, "ground_state": {"method": "r²SCAN+rVV10", "program": "dft", "energy_above_hull_meV_per_atom": 167, "magnetic_order": "none"}, "notes_on_the_results": {"notes": ["By Löwdin's projections, N1's p orbital along the axis of Vzz holds 1.47 electrons, and the two across it 1.19 each on average; N2's p orbital along the axis of Vzz holds 1.54 electrons, and the two across it 1.19 each on average; N4's p orbital along the axis of Vzz holds 1.53 electrons, and the two across it 1.20 each on average. These counts move charge from anions to cations, so they compare only between sites with like neighbours, and to about 0.03 electron. In our tests such counts followed large changes of a gradient, but not always those of about 10%.", "Where the asymmetry is near 1, Vzz's sign and axis say little.", "The remaining notes are on the crystal's structure and ground state.", "Its volume ends 5% smaller than in the measured structure from which it began. The calculation leaves out thermal and zero-point expansion."]}, "run_times": {"this_property": ["r²SCAN+rVV10 single point with electric field gradients (76 atoms, 72 k-points): 48 s on 16 vCPUs (Intel Xeon).", "r²SCAN+rVV10 single point (76 atoms, 72 k-points): 80 s on 16 vCPUs (Intel Xeon).", "Together these used 34 vCPU-minutes."]}}